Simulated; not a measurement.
{"formula": "PrMn2O5", "space_group": "Pbam", "property": "effective masses", "method": {"name": "r²SCAN+U without spin–orbit coupling or phonons, as the bare bands' conductivity masses, averaged over each edge's carriers at 300 K", "program": "Our DFT code and BoltzTraP2 26.3.1"}, "notes": ["A carrier's mass is the harmonic mean over directions.", "The distance to the next band is the least at one k-point, among the states within 0.1 eV of the edge.", "Real 4f levels, which are left out, can lie within the gap, and then take the place of a band edge.", "The moments are held in their order, which a real crystal may have lost at 300 K. Another order, even of nearly the same energy, can halve or double a heavy mass.", "Values are capped at 50 mₑ. A heavier mass is only rough, and the interpolation's noise can make it far too light.", "These masses can depend strongly on the U, and with the same U two codes differed by a quarter in one of our tests. Real carriers in such a crystal may hop as small polarons, which are left out.", "The remaining notes are on the crystal's structure and ground state.", "Pr is calculated as trivalent, with its 4f electrons held in the core, so their moment and levels are left out. Its PAW file is pslibrary's, regenerated with an added f projector that was set by agreement with VASP.", "Pr's filled 4f level can really lie above the anions' bands, and narrow the gap greatly.", "In our tests on oxides, the gap in r²SCAN with a U missed measured ones by 0.5 eV on average, and was about as often too wide as too narrow.", "r²SCAN+U can choose the wrong magnetic order, or give one to a crystal that really has none."], "caution": "Some of these results are doubtful; see the notes after them.", "structure": {"cell": {"a": 7.588, "b": 8.686, "c": 5.739}, "sites": [["Pr", "4g", 0.1427, 0.3273, 0], ["Mn", "4e", 0, 0, 0.2584], ["Mn", "4h", 0.0889, 0.6489, 0.5], ["O", "4f", 0, 0.5, 0.2796], ["O", "4g", 0.1549, 0.0505, 0], ["O", "4h", 0.1513, 0.0617, 0.5], ["O", "8i", 0.0961, 0.7944, 0.251]], "relaxed_in": "r²SCAN+U (U = 1.7 eV on Mn)", "starting_structure": "a measured one from the Crystallography Open Database"}, "values": {"electron_mass_mₑ": 5.8, "electron_masses_by_direction_mₑ": {"along c": 2.2, "along a": 25, "along b": "over 50"}, "electron_density_of_states_mass_mₑ": 5.3, "effective_density_of_conduction_states_at_300_K_per_cm3": 3.1e+20, "distance_to_the_next_conduction_band_of_its_spin_eV": 0.0, "hole_mass_mₑ": 7.5, "hole_masses_by_direction_mₑ": {"along c": 4.9, "along a": 5.2, "along b": "over 50"}, "hole_density_of_states_mass_mₑ": 7.4, "effective_density_of_valence_states_at_300_K_per_cm3": 5.1e+20, "distance_to_the_next_valence_band_of_its_spin_eV": 0.0}, "ground_state": {"method": "r²SCAN+U", "program": "our DFT code", "energy_above_hull_meV_per_atom": 0, "magnetic_order_without_4f_moments": "antiferromagnetic"}, "notes_on_the_results": {"notes": ["Electrons: 2.17 mₑ along c, 25.0 along a and 50 along b, with a harmonic mean of 5.76. Their density-of-states mass, with all bands and valleys, is 5.33 mₑ. At the edge's own wavevector, the next band of its spin lies 0.04 eV higher. Among the states within 0.1 eV of the edge, that vertical distance falls to zero.", "Holes: 4.93 mₑ along c, 5.21 along a and 310 along b, with a harmonic mean of 7.54. Their density-of-states mass, with all bands and valleys, is 7.42 mₑ. At the edge's own wavevector, the next band of its spin lies 0.06 eV lower. Among the states within 0.1 eV of the edge, that vertical distance falls to zero.", "The gap of these bands, 1.84 eV, is well under HSE06's, 3.12, but HSE06 can overstate the gaps of such compounds, so either may be the nearer.", "The magnetic cell is twice as large as the crystal's primitive cell. That folds the bands, so the next band can be the same one, brought from another wavevector."], "on_the_method": {"known_error": "We have no test on magnets or on bands as narrow as its electrons' and holes', whose masses depend strongly on the functional and the U, and whose real carriers often hop as small polarons."}}, "run_times": {"this_property": ["Our DFT code, r²SCAN+U single point with band energies, 8 runs (64 atoms, 60 k-points, spin-polarised): from 73 s (bands at 1 k-point) to 8.8 min (bands at 160 k-points) on 16 vCPUs (AMD EPYC), summing to 46 min.", "BoltzTraP2, band interpolation and Boltzmann transport (64 atoms, 24 bands, 159 irreducible k-points): 6 s on 4 vCPUs (Intel Xeon).", "Together these used 12 vCPU-hours."]}}